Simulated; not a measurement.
{"material": "amorphous Al₀.₉Er₀.₁O₁.₅ on InAlAs₂", "family": "amorphous insulators on silicon, germanium and other cubic channels", "design": {"channel": "InAlAs2", "host": "Al", "guest": "Er", "share": 0.1, "nitrogen": 0}, "what": "one periodic stack of amorphous Al₀.₉Er₀.₁O₁.₅ and InAlAs₂(001), with two interfaces", "formula": "Al83Er7In24As40O111", "method": "A stack is periodic, with two abrupt interfaces on InAlAs₂(001), and has no native oxide, interlayer, hydrogen or fixed charge. Both of the channel's faces end in Al and In. The insulator has just enough extra anions to take the electrons of the faces' cut bonds. The channel is an unstrained, ordered cell of eight atoms, and not a random alloy. The insulator was melted and quenched between the faces by the learned potential PET-MAD, with every mass set to 25 u, under restraints that keep the channel whole, its back bonds free of anions, the anions apart and the film unpolarised. Then r²SCAN relaxed it for up to about eight steps at one k-point, with the channel's inner planes held, and lined up the two sides by the potentials at their atoms. The insulator's edges are medians over 6 cells of the glass alone, which PET-MAD quenched and r²SCAN relaxed. They are from PBE0 with 1/ε∞ of exact exchange, in one snapshot of PET-MAD's zero-point and 300 K vibrations. The channel's edges are HSE06's at r²SCAN's lattice, with the valence edge raised as spin–orbit coupling raises r²SCAN's. The code is our DFT code, but for the channel's lattice and spin–orbit shift and the glass's ε∞, which are VASP's.", "check_against_measurements": {"summary": "This method failed its check, against internal photoemission from one group on 12 channels and photoemission from seven groups on silicon. Between channels, a change in the insulator's conduction edge over the channel's valence edge was 0.68 eV off (root mean square), where 0.5 was allowed and predicting no change gives 0.70. A change of insulator was 0.69 eV off for electrons, against 0.64, and 0.87 for holes, against 0.92. Without silica, both were about twice as far off as predicting no change. Against internal photoemission, the conduction edges of insulators other than silica lay 0.5 eV too low on silicon, on average, and 0.5 eV too high on germanium. Barriers for holes were 0.7 eV too high on average, and Al₂O₃'s and HfO₂'s on silicon 0.9 to 2.3 eV too high. Nine of the alloy channels weren't compared, SiGe among them. The channel's gap, which the barrier for electrons subtracts, is unchecked, as are the density, the permittivity and the bonds.", "properties": {}}, "known_limit": "Where our DFT code holds a lanthanide's 4f shell in the core, it uses pslibrary's PAW files with an added f projector. That projector was set by agreement with VASP, so a repeat in VASP isn't wholly independent.", "caveats": ["The potential feels no long-range field, and it sets where the ions near the interface end up, and so the interface's dipole. Melting eight pairs again in r²SCAN moved their mean barriers by up to 0.7 eV, and the standard errors leave that out.", "A stack has a gap if r²SCAN gives it over 0.3 eV at its one k-point. The others are averaged in, and the mean is unsound if they are the majority.", "The learned potential treated Er as Y. DFT has Er with its 4f shell in the core, so the edges leave out any 4f levels.", "By our own rule, a cell is partly crystallised if its cations' strongest Bragg peak is over half a perfect crystal's. Glassy ones have 0.15 to 0.4 of it, and some lie between.", "The hybrid's gaps of these glasses can miss those of real films by about 2 eV either way. Silica's is 9.9 eV against a measured 8.9 (Afanas'ev and Stesmans, 2000)."], "against_photoemission": "This very pair wasn't compared. In the check's Al₂O₃ on InAlAs₂, the insulator's conduction edge over the channel's valence edge is 0.50 eV below one group's measured value, and the barrier for holes is 1.56 eV above what follows from that group's gap of the insulator. This design may miss by another amount.", "this_stack": {"electron_barrier_ev": 2.328, "hole_barrier_ev": 3.461, "r2scan_gap_at_one_k_point_ev": 1.946}, "mean_of_all_stacks": {"electron_barrier_ev": 2.057, "hole_barrier_ev": 3.732, "percent_with_a_gap": 100.0}, "partly_crystallised": false, "strongest_bragg_peak_of_the_cations": 0.234, "mean_atom_of_the_channel_faces": {"bonds_to_insulator_anions": 2.0, "bonds_to_insulator_cations": 0.438, "bonds_along_the_face": 0.0, "share_with_under_four_bonds": 0.062}, "largest_force_left_ev_angstrom": 0.075, "quench_ps": 14.1, "structure_from_learned_potential": {"lattice_angstrom": [[11.771, 0.0, 0.0], [0.0, 11.771, 0.0], [0.0, 0.0, 31.619]], "sites_fractional": [["Al", 0.9911, 0.0441, 0.4748], ["In", 0.2184, 0.2414, 0.4681], ["Al", 0.017, 0.4989, 0.4628], ["In", 0.2679, 0.7843, 0.4505], ["Al", 0.5001, 0.9938, 0.4677], ["In", 0.7993, 0.3015, 0.4664], ["Al", 0.4996, 0.5175, 0.4687], ["In", 0.7208, 0.7424, 0.4654], ["As", 0.119, 0.375, 0.4138], ["As", 0.3877, 0.1369, 0.4248], ["As", 0.0968, 0.8941, 0.4211], ["As", 0.3931, 0.6319, 0.4161], ["As", 0.6155, 0.38, 0.4245], ["As", 0.891, 0.1448, 0.4173], ["As", 0.6105, 0.879, 0.4161], ["As", 0.8884, 0.6343, 0.4239], ["Al", 0.0045, 0.254, 0.3689], ["In", 0.2524, 0.0083, 0.3753], ["Al", 0.0008, 0.7554, 0.374], ["In", 0.2556, 0.5041, 0.3713], ["Al", 0.5034, 0.2532, 0.3752], ["In", 0.7548, 0.0068, 0.3736], ["Al", 0.5043, 0.7541, 0.3694], ["In", 0.7523, 0.5043, 0.3751], ["As", 0.1142, 0.125, 0.3257], ["As", 0.3858, 0.375, 0.3257], ["As", 0.1142, 0.625, 0.3257], ["As", 0.3858, 0.875, 0.3257], ["As", 0.6142, 0.125, 0.3257], ["As", 0.8858, 0.375, 0.3257], ["As", 0.6142, 0.625, 0.3257], ["As", 0.8858, 0.875, 0.3257], ["Al", 0.0, 0.0, 0.2792], ["In", 0.25, 0.25, 0.2792], ["Al", 0.0, 0.5, 0.2792], ["In", 0.25, 0.75, 0.2792], ["Al", 0.5, 0.0, 0.2792], ["In", 0.75, 0.25, 0.2792], ["Al", 0.5, 0.5, 0.2792], ["In", 0.75, 0.75, 0.2792], ["As", 0.1142, 0.375, 0.2327], ["As", 0.3858, 0.125, 0.2327], ["As", 0.1142, 0.875, 0.2327], ["As", 0.3858, 0.625, 0.2327], ["As", 0.6142, 0.375, 0.2327], ["As", 0.8858, 0.125, 0.2327], ["As", 0.6142, 0.875, 0.2327], ["As", 0.8858, 0.625, 0.2327], ["Al", 0.0, 0.25, 0.1861], ["In", 0.25, 0.0, 0.1861], ["Al", 0.0, 0.75, 0.1861], ["In", 0.25, 0.5, 0.1861], ["Al", 0.5, 0.25, 0.1861], ["In", 0.75, 0.0, 0.1861], ["Al", 0.5, 0.75, 0.1861], ["In", 0.75, 0.5, 0.1861], ["As", 0.1142, 0.125, 0.1396], ["As", 0.3858, 0.375, 0.1396], ["As", 0.1142, 0.625, 0.1396], ["As", 0.3858, 0.875, 0.1396], ["As", 0.6142, 0.125, 0.1396], ["As", 0.8858, 0.375, 0.1396], ["As", 0.6142, 0.625, 0.1396], ["As", 0.8858, 0.875, 0.1396], ["Al", 0.9985, 0.0024, 0.0939], ["In", 0.2564, 0.2446, 0.0925], ["Al", 0.9968, 0.498, 0.0918], ["In", 0.2524, 0.7507, 0.0939], ["Al", 0.5039, 0.9981, 0.0937], ["In", 0.7535, 0.2499, 0.0908], ["Al", 0.5047, 0.4971, 0.095], ["In", 0.7566, 0.7445, 0.0921], ["As", 0.1136, 0.3677, 0.0483], ["As", 0.3976, 0.1191, 0.0459], ["As", 0.1122, 0.8755, 0.05], ["As", 0.4002, 0.6301, 0.0506], ["As", 0.6147, 0.3784, 0.0469], ["As", 0.9014, 0.1313, 0.0418], ["As", 0.6208, 0.8767, 0.0447], ["As", 0.8863, 0.6212, 0.0411], ["Al", 0.0474, 0.2348, 0.9919], ["In", 0.2407, 0.0081, 0.0065], ["Al", 0.0387, 0.7271, 0.0015], ["In", 0.2571, 0.4993, 0.0125], ["Al", 0.4881, 0.2645, 0.0001], ["In", 0.7785, 0.9835, 0.0029], ["Al", 0.5194, 0.7364, 0.0005], ["In", 0.7217, 0.5192, 0.9965], ["Al", 0.6205, 0.1917, 0.7352], ["O", 0.1541, 0.9463, 0.7318], ["O", 0.5118, 0.0234, 0.6368], ["Al", 0.3906, 0.8859, 0.8132], ["O", 0.9693, 0.1002, 0.7471], ["O", 0.0487, 0.018, 0.9148], ["O", 0.6927, 0.3854, 0.7274], ["O", 0.575, 0.0396, 0.7428], ["O", 0.151, 0.6389, 0.9901], ["O", 0.2686, 0.7375, 0.9076], ["O", 0.8349, 0.4881, 0.795], ["O", 0.3572, 0.4036, 0.5957], ["Al", 0.9318, 0.6199, 0.681], ["O", 0.9927, 0.7691, 0.682], ["O", 0.5428, 0.2153, 0.8684], ["O", 0.9073, 0.4045, 0.8742], ["O", 0.1101, 0.1097, 0.5971], ["O", 0.4602, 0.7876, 0.9524], ["Al", 0.0929, 0.4171, 0.6605], ["O", 0.7241, 0.0497, 0.5799], ["Al", 0.3761, 0.3893, 0.6582], ["Al", 0.655, 0.9629, 0.7817], ["O", 0.269, 0.5524, 0.8488], ["O", 0.872, 0.0295, 0.5051], ["O", 0.8346, 0.4962, 0.6848], ["O", 0.8458, 0.7267, 0.8109], ["Al", 0.4865, 0.2799, 0.8221], ["O", 0.5673, 0.2059, 0.6819], ["O", 0.141, 0.3609, 0.85], ["Al", 0.1861, 0.1195, 0.5479], ["Al", 0.7719, 0.8949, 0.8941], ["Al", 0.2562, 0.1396, 0.821], ["O", 0.2369, 0.4459, 0.673], ["O", 0.0807, 0.5684, 0.9053], ["Al", 0.6194, 0.5757, 0.5427], ["Al", 0.8619, 0.1741, 0.7849], ["O", 0.3369, 0.0193, 0.8194], ["O", 0.6446, 0.4431, 0.5632], ["Al", 0.5251, 0.4754, 0.8732], ["Al", 0.9731, 0.8958, 0.9244], ["O", 0.3913, 0.8538, 0.7577], ["Al", 0.5613, 0.9289, 0.8722], ["Al", 0.7459, 0.0821, 0.5262], ["O", 0.0595, 0.7132, 0.805], ["Al", 0.4601, 0.9505, 0.7256], ["Al", 0.8826, 0.5911, 0.5804], ["Al", 0.7545, 0.3453, 0.5693], ["O", 0.8427, 0.8612, 0.5927], ["O", 0.6153, 0.5994, 0.4883], ["O", 0.2159, 0.9244, 0.6477], ["O", 0.7611, 0.2559, 0.8183], ["O", 0.8297, 0.928, 0.9443], ["O", 0.7711, 0.1738, 0.7309], ["Er", 0.0521, 0.4036, 0.5504], ["Al", 0.0794, 0.816, 0.7245], ["O", 0.7253, 0.3172, 0.6247], ["O", 0.5407, 0.26, 0.7724], ["Al", 0.1875, 0.6309, 0.9347], ["O", 0.9695, 0.8743, 0.7591], ["O", 0.6229, 0.6537, 0.6682], ["Al", 0.7878, 0.396, 0.8364], ["O", 0.8988, 0.1561, 0.6398], ["O", 0.5317, 0.8564, 0.6913], ["O", 0.0601, 0.5602, 0.6643], ["O", 0.1163, 0.1026, 0.4944], ["O", 0.4889, 0.437, 0.8195], ["O", 0.2467, 0.5656, 0.7634], ["O", 0.2045, 0.7359, 0.7163], ["O", 0.0197, 0.7865, 0.9534], ["O", 0.7785, 0.0384, 0.7915], ["O", 0.9134, 0.1311, 0.846], ["Al", 0.2171, 0.0197, 0.6895], ["Al", 0.045, 0.4652, 0.8717], ["O", 0.9335, 0.4018, 0.492], ["O", 0.4811, 0.9979, 0.9112], ["O", 0.3966, 0.7154, 0.6434], ["Al", 0.964, 0.8323, 0.8176], ["O", 0.3907, 0.396, 0.8878], ["O", 0.6988, 0.0124, 0.873], ["O", 0.525, 0.2238, 0.5896], ["Er", 0.6857, 0.5231, 0.6356], ["O", 0.5262, 0.4207, 0.6493], ["O", 0.7643, 0.2324, 0.9058], ["O", 0.1639, 0.3528, 0.7536], ["Al", 0.8399, 0.0157, 0.6176], ["O", 0.4898, 0.6236, 0.8816], ["O", 0.7186, 0.854, 0.7507], ["Al", 0.3766, 0.2569, 0.5866], ["O", 0.6056, 0.8282, 0.6048], ["Al", 0.8702, 0.3315, 0.9227], ["O", 0.6884, 0.8295, 0.5189], ["O", 0.3003, 0.7359, 0.8113], ["Al", 0.2599, 0.4466, 0.7299], ["Al", 0.9526, 0.8061, 0.6262], ["O", 0.0138, 0.6025, 0.5582], ["O", 0.5511, 0.9171, 0.8167], ["O", 0.9895, 0.2988, 0.9494], ["O", 0.3799, 0.3603, 0.9904], ["O", 0.0768, 0.332, 0.6156], ["O", 0.6704, 0.4254, 0.8699], ["Al", 0.3216, 0.71, 0.7519], ["O", 0.6474, 0.811, 0.8952], ["Al", 0.1196, 0.9503, 0.6055], ["O", 0.1268, 0.5377, 0.4972], ["O", 0.2246, 0.7572, 0.5145], ["O", 0.967, 0.288, 0.7777], ["Er", 0.8403, 0.9836, 0.7215], ["Al", 0.3976, 0.425, 0.9412], ["O", 0.7633, 0.4027, 0.951], ["O", 0.7407, 0.6453, 0.5673], ["Er", 0.2028, 0.7028, 0.6445], ["Al", 0.7626, 0.72, 0.7639], ["Al", 0.0771, 0.2226, 0.7348], ["Al", 0.4981, 0.7085, 0.6859], ["Al", 0.3513, 0.6833, 0.864], ["Al", 0.2893, 0.3977, 0.8491], ["O", 0.1348, 0.1462, 0.6858], ["O", 0.341, 0.1336, 0.5583], ["O", 0.3785, 0.918, 0.4873], ["Al", 0.4701, 0.7562, 0.5972], ["O", 0.3323, 0.1798, 0.9236], ["Al", 0.0496, 0.1896, 0.6386], ["Al", 0.9376, 0.6098, 0.7949], ["Er", 0.5137, 0.038, 0.5684], ["O", 0.156, 0.1406, 0.7788], ["O", 0.4205, 0.8325, 0.8677], ["O", 0.2972, 0.531, 0.9479], ["O", 0.2483, 0.5991, 0.5762], ["O", 0.0886, 0.7913, 0.6006], ["Al", 0.7653, 0.1467, 0.8595], ["O", 0.1508, 0.1405, 0.976], ["O", 0.1906, 0.9631, 0.5541], ["Al", 0.0764, 0.3669, 0.7981], ["Al", 0.074, 0.0114, 0.7718], ["O", 0.438, 0.6391, 0.7289], ["Al", 0.3629, 0.8707, 0.9198], ["O", 0.9803, 0.9577, 0.6344], ["O", 0.3596, 0.2369, 0.6444], ["O", 0.6736, 0.6045, 0.756], ["O", 0.4166, 0.4839, 0.5115], ["O", 0.3337, 0.2703, 0.8215], ["O", 0.5993, 0.0549, 0.5043], ["Al", 0.1476, 0.6445, 0.5377], ["Al", 0.2058, 0.0995, 0.9228], ["O", 0.8689, 0.4412, 0.5801], ["Al", 0.613, 0.919, 0.6505], ["O", 0.558, 0.2241, 0.9527], ["Er", 0.8312, 0.2946, 0.6825], ["Al", 0.4707, 0.1494, 0.912], ["Er", 0.534, 0.4656, 0.7517], ["O", 0.1695, 0.1308, 0.8674], ["Al", 0.0364, 0.0637, 0.8622], ["Al", 0.1801, 0.6205, 0.8098], ["O", 0.0143, 0.3174, 0.6925], ["Al", 0.7801, 0.5042, 0.7399], ["O", 0.3637, 0.0495, 0.7029], ["O", 0.394, 0.3942, 0.717], ["O", 0.7491, 0.9684, 0.6615], ["O", 0.7653, 0.2393, 0.5292], ["Al", 0.297, 0.8787, 0.5336], ["Al", 0.6474, 0.3317, 0.9208], ["Al", 0.5829, 0.2882, 0.6344], ["O", 0.0483, 0.5132, 0.8137], ["O", 0.1862, 0.2767, 0.5329], ["O", 0.89, 0.6356, 0.7395], ["O", 0.4068, 0.8663, 0.5697], ["O", 0.5458, 0.4462, 0.9325], ["Al", 0.725, 0.8016, 0.5698], ["O", 0.9071, 0.861, 0.8733], ["O", 0.0569, 0.956, 0.8236], ["Al", 0.5621, 0.7071, 0.9203], ["O", 0.8775, 0.6622, 0.6298], ["Al", 0.3746, 0.5236, 0.5624], ["Al", 0.4436, 0.1286, 0.6664], ["O", 0.4968, 0.6235, 0.5718], ["O", 0.2637, 0.9623, 0.9427], ["O", 0.6204, 0.6562, 0.9697]]}, "structure_after_r2scan": {"lattice_angstrom": [[11.771, 0.0, 0.0], [0.0, 11.771, 0.0], [0.0, 0.0, 31.619]], "sites_fractional": [["Al", 0.9844, 0.0391, 0.4748], ["In", 0.2113, 0.2378, 0.4693], ["Al", 0.0127, 0.4922, 0.4629], ["In", 0.2613, 0.7779, 0.451], ["Al", 0.4918, 0.9889, 0.4682], ["In", 0.793, 0.2954, 0.4669], ["Al", 0.4928, 0.5127, 0.4686], ["In", 0.7135, 0.7352, 0.4663], ["As", 0.1174, 0.3718, 0.4138], ["As", 0.3826, 0.1358, 0.4257], ["As", 0.0927, 0.8897, 0.4211], ["As", 0.3899, 0.6302, 0.4162], ["As", 0.6112, 0.3751, 0.4248], ["As", 0.8866, 0.1425, 0.4173], ["As", 0.6069, 0.8759, 0.4168], ["As", 0.8847, 0.6319, 0.4248], ["Al", 0.0017, 0.2518, 0.3692], ["In", 0.2495, 0.0061, 0.376], ["Al", 0.9979, 0.7522, 0.3739], ["In", 0.2535, 0.5019, 0.3714], ["Al", 0.5001, 0.2502, 0.3751], ["In", 0.7517, 0.0035, 0.3741], ["Al", 0.5021, 0.7524, 0.3696], ["In", 0.7492, 0.5009, 0.3759], ["As", 0.1142, 0.125, 0.3257], ["As", 0.3858, 0.375, 0.3257], ["As", 0.1142, 0.625, 0.3257], ["As", 0.3858, 0.875, 0.3257], ["As", 0.6142, 0.125, 0.3257], ["As", 0.8858, 0.375, 0.3257], ["As", 0.6142, 0.625, 0.3257], ["As", 0.8858, 0.875, 0.3257], ["Al", 0.0, 0.0, 0.2792], ["In", 0.25, 0.25, 0.2792], ["Al", 0.0, 0.5, 0.2792], ["In", 0.25, 0.75, 0.2792], ["Al", 0.5, 0.0, 0.2792], ["In", 0.75, 0.25, 0.2792], ["Al", 0.5, 0.5, 0.2792], ["In", 0.75, 0.75, 0.2792], ["As", 0.1142, 0.375, 0.2327], ["As", 0.3858, 0.125, 0.2327], ["As", 0.1142, 0.875, 0.2327], ["As", 0.3858, 0.625, 0.2327], ["As", 0.6142, 0.375, 0.2327], ["As", 0.8858, 0.125, 0.2327], ["As", 0.6142, 0.875, 0.2327], ["As", 0.8858, 0.625, 0.2327], ["Al", 0.0, 0.25, 0.1861], ["In", 0.25, 0.0, 0.1861], ["Al", 0.0, 0.75, 0.1861], ["In", 0.25, 0.5, 0.1861], ["Al", 0.5, 0.25, 0.1861], ["In", 0.75, 0.0, 0.1861], ["Al", 0.5, 0.75, 0.1861], ["In", 0.75, 0.5, 0.1861], ["As", 0.1142, 0.125, 0.1396], ["As", 0.3858, 0.375, 0.1396], ["As", 0.1142, 0.625, 0.1396], ["As", 0.3858, 0.875, 0.1396], ["As", 0.6142, 0.125, 0.1396], ["As", 0.8858, 0.375, 0.1396], ["As", 0.6142, 0.625, 0.1396], ["As", 0.8858, 0.875, 0.1396], ["Al", 0.0003, 0.9991, 0.0932], ["In", 0.2563, 0.2434, 0.0924], ["Al", 0.9978, 0.495, 0.0913], ["In", 0.2539, 0.7483, 0.094], ["Al", 0.5053, 0.9946, 0.0935], ["In", 0.755, 0.2477, 0.0909], ["Al", 0.5054, 0.4951, 0.0943], ["In", 0.7575, 0.7425, 0.0916], ["As", 0.1105, 0.3611, 0.0472], ["As", 0.3936, 0.1119, 0.0461], ["As", 0.1101, 0.8673, 0.0494], ["As", 0.3982, 0.6255, 0.0495], ["As", 0.6115, 0.3698, 0.0464], ["As", 0.8998, 0.1264, 0.0412], ["As", 0.6172, 0.8699, 0.0433], ["As", 0.8829, 0.6134, 0.0408], ["Al", 0.0437, 0.2254, 0.9908], ["In", 0.2389, 0.999, 0.0055], ["Al", 0.035, 0.7183, 0.0011], ["In", 0.2556, 0.4925, 0.0121], ["Al", 0.4842, 0.2534, 0.9995], ["In", 0.7725, 0.9809, 0.0018], ["Al", 0.5172, 0.7281, 0.9986], ["In", 0.7184, 0.5093, 0.9955], ["Al", 0.6137, 0.1794, 0.7343], ["O", 0.1444, 0.9345, 0.7304], ["O", 0.5038, 0.0153, 0.6366], ["Al", 0.3808, 0.8705, 0.8115], ["O", 0.9612, 0.0858, 0.7457], ["O", 0.0418, 0.0057, 0.914], ["O", 0.6843, 0.3722, 0.7259], ["O", 0.5656, 0.0268, 0.7417], ["O", 0.1473, 0.631, 0.9886], ["O", 0.2616, 0.7226, 0.9065], ["O", 0.8246, 0.4739, 0.7943], ["O", 0.3518, 0.3963, 0.5952], ["Al", 0.9235, 0.6081, 0.6802], ["O", 0.9804, 0.7587, 0.6814], ["O", 0.5339, 0.2011, 0.8668], ["O", 0.8987, 0.39, 0.8732], ["O", 0.1018, 0.1017, 0.5975], ["O", 0.4548, 0.7749, 0.9507], ["Al", 0.0842, 0.4075, 0.6594], ["O", 0.7154, 0.0405, 0.58], ["Al", 0.3693, 0.3804, 0.6579], ["Al", 0.6463, 0.9476, 0.7798], ["O", 0.2604, 0.5377, 0.8473], ["O", 0.8638, 0.0256, 0.5047], ["O", 0.8262, 0.4832, 0.6835], ["O", 0.836, 0.7131, 0.8098], ["Al", 0.4787, 0.2667, 0.8208], ["O", 0.559, 0.1953, 0.6816], ["O", 0.1319, 0.3459, 0.849], ["Al", 0.1774, 0.1132, 0.5484], ["Al", 0.7626, 0.8831, 0.8929], ["Al", 0.2491, 0.1254, 0.8196], ["O", 0.2285, 0.4321, 0.6723], ["O", 0.0729, 0.5532, 0.9047], ["Al", 0.6085, 0.5684, 0.5437], ["Al", 0.8536, 0.1596, 0.7835], ["O", 0.3303, 0.0056, 0.8173], ["O", 0.6344, 0.4367, 0.5652], ["Al", 0.5174, 0.4606, 0.8721], ["Al", 0.9628, 0.886, 0.9239], ["O", 0.379, 0.8401, 0.756], ["Al", 0.552, 0.9147, 0.8699], ["Al", 0.7368, 0.0748, 0.5266], ["O", 0.0496, 0.6983, 0.8059], ["Al", 0.4493, 0.9384, 0.7249], ["Al", 0.8712, 0.582, 0.5795], ["Al", 0.7438, 0.3371, 0.5695], ["O", 0.833, 0.8509, 0.5929], ["O", 0.6087, 0.5919, 0.4891], ["O", 0.2067, 0.9126, 0.6469], ["O", 0.7537, 0.2406, 0.8175], ["O", 0.8198, 0.9223, 0.9426], ["O", 0.7639, 0.1609, 0.7293], ["Er", 0.0412, 0.3988, 0.5501], ["Al", 0.0701, 0.8049, 0.7228], ["O", 0.7181, 0.308, 0.625], ["O", 0.5335, 0.2485, 0.7711], ["Al", 0.1816, 0.6156, 0.9334], ["O", 0.9615, 0.8613, 0.7586], ["O", 0.6111, 0.644, 0.6652], ["Al", 0.7795, 0.3811, 0.8355], ["O", 0.8896, 0.1461, 0.6396], ["O", 0.5209, 0.8451, 0.6905], ["O", 0.0533, 0.5509, 0.6636], ["O", 0.1105, 0.0965, 0.494], ["O", 0.4833, 0.4238, 0.818], ["O", 0.2342, 0.5535, 0.7619], ["O", 0.1943, 0.7238, 0.7143], ["O", 0.0044, 0.7773, 0.954], ["O", 0.7705, 0.0231, 0.7886], ["O", 0.9058, 0.1147, 0.8444], ["Al", 0.2081, 0.0081, 0.6886], ["Al", 0.0364, 0.4503, 0.871], ["O", 0.9298, 0.3928, 0.4912], ["O", 0.4729, 0.9843, 0.9091], ["O", 0.3844, 0.7066, 0.6427], ["Al", 0.9553, 0.8183, 0.817], ["O", 0.3822, 0.3826, 0.8863], ["O", 0.6899, 0.999, 0.8704], ["O", 0.5191, 0.215, 0.5889], ["Er", 0.678, 0.5105, 0.6364], ["O", 0.52, 0.4107, 0.6496], ["O", 0.758, 0.2184, 0.9052], ["O", 0.1547, 0.3391, 0.7523], ["Al", 0.8312, 0.0058, 0.618], ["O", 0.4825, 0.6096, 0.8799], ["O", 0.7115, 0.8398, 0.7486], ["Al", 0.371, 0.2495, 0.5863], ["O", 0.5948, 0.8217, 0.6045], ["Al", 0.8634, 0.3179, 0.9221], ["O", 0.6791, 0.8234, 0.5192], ["O", 0.2918, 0.7214, 0.81], ["Al", 0.2513, 0.4335, 0.7291], ["Al", 0.9436, 0.7955, 0.6256], ["O", 0.0019, 0.5949, 0.557], ["O", 0.5424, 0.9002, 0.8144], ["O", 0.9851, 0.2887, 0.9481], ["O", 0.3757, 0.3487, 0.9901], ["O", 0.0652, 0.3248, 0.614], ["O", 0.6628, 0.4101, 0.8691], ["Al", 0.3107, 0.6956, 0.7502], ["O", 0.6392, 0.7979, 0.8932], ["Al", 0.11, 0.9414, 0.605], ["O", 0.1207, 0.5295, 0.4982], ["O", 0.2165, 0.7502, 0.5147], ["O", 0.9581, 0.2739, 0.776], ["Er", 0.8313, 0.9709, 0.7216], ["Al", 0.3897, 0.4089, 0.94], ["O", 0.7567, 0.3893, 0.9505], ["O", 0.7304, 0.638, 0.5672], ["Er", 0.1936, 0.6941, 0.6434], ["Al", 0.7528, 0.7056, 0.7629], ["Al", 0.0684, 0.209, 0.7337], ["Al", 0.4878, 0.6967, 0.685], ["Al", 0.3435, 0.6686, 0.8627], ["Al", 0.2797, 0.3832, 0.8481], ["O", 0.127, 0.135, 0.685], ["O", 0.3332, 0.1269, 0.5577], ["O", 0.3693, 0.9113, 0.4864], ["Al", 0.4591, 0.7504, 0.597], ["O", 0.3257, 0.1665, 0.9232], ["Al", 0.0396, 0.1828, 0.6386], ["Al", 0.9276, 0.5955, 0.7947], ["Er", 0.5061, 0.032, 0.5691], ["O", 0.1466, 0.1269, 0.7783], ["O", 0.4118, 0.8184, 0.866], ["O", 0.2893, 0.515, 0.9466], ["O", 0.2378, 0.591, 0.5769], ["O", 0.08, 0.7808, 0.5998], ["Al", 0.7586, 0.1331, 0.8589], ["O", 0.1453, 0.1287, 0.9751], ["O", 0.1804, 0.956, 0.5536], ["Al", 0.0674, 0.352, 0.7969], ["Al", 0.0648, 0.9973, 0.7711], ["O", 0.4289, 0.6254, 0.7279], ["Al", 0.3557, 0.8571, 0.9183], ["O", 0.9721, 0.9472, 0.6339], ["O", 0.3543, 0.2283, 0.6438], ["O", 0.6641, 0.5902, 0.7541], ["O", 0.408, 0.4775, 0.5108], ["O", 0.3256, 0.257, 0.8201], ["O", 0.5894, 0.0488, 0.5054], ["Al", 0.1378, 0.6382, 0.5385], ["Al", 0.199, 0.086, 0.9218], ["O", 0.8598, 0.4321, 0.5779], ["Al", 0.6039, 0.9098, 0.6507], ["O", 0.5518, 0.2109, 0.9516], ["Er", 0.8226, 0.2826, 0.6819], ["Al", 0.4638, 0.1358, 0.9108], ["Er", 0.527, 0.4509, 0.7507], ["O", 0.1639, 0.116, 0.8663], ["Al", 0.0301, 0.0498, 0.8612], ["Al", 0.1706, 0.6064, 0.809], ["O", 0.0054, 0.3039, 0.6905], ["Al", 0.7717, 0.4902, 0.7389], ["O", 0.354, 0.0384, 0.7022], ["O", 0.3864, 0.3838, 0.7166], ["O", 0.7405, 0.958, 0.6619], ["O", 0.755, 0.2323, 0.5291], ["Al", 0.2885, 0.8734, 0.5334], ["Al", 0.6409, 0.3188, 0.9203], ["Al", 0.5757, 0.278, 0.6344], ["O", 0.0385, 0.4979, 0.8128], ["O", 0.1736, 0.2713, 0.5335], ["O", 0.8817, 0.6204, 0.7388], ["O", 0.3988, 0.8624, 0.5692], ["O", 0.5377, 0.4317, 0.9312], ["Al", 0.7143, 0.794, 0.5702], ["O", 0.8984, 0.848, 0.8726], ["O", 0.0503, 0.9412, 0.823], ["Al", 0.5554, 0.6931, 0.9185], ["O", 0.8687, 0.6503, 0.6292], ["Al", 0.3644, 0.5168, 0.5619], ["Al", 0.4347, 0.119, 0.6666], ["O", 0.484, 0.619, 0.5706], ["O", 0.257, 0.9487, 0.9417], ["O", 0.6166, 0.6456, 0.968]]}, "definitions": "The barrier for holes is the channel's valence edge less the insulator's, and that for electrons is the insulator's conduction edge less the channel's. By our own rule, the glass's valence edge passes over one filled level for every 20 anions, which in oxides usually puts it 0.2 to 0.7 eV under the highest, and with nitrogen can put it further. Its conduction edge passes over up to as many empty levels that are spread over fewer than ten atoms.", "run_times": ["r²SCAN and HSE06 on the channel's crystal in our DFT code (8 atoms): 322 s on 16 vCPUs (Intel Xeon).", "melt, quench and vibrations of the glass with PET-MAD, 6 runs (120 atoms): 1,157 to 2,822 s each on 4 vCPUs (AMD EPYC, Intel Xeon).", "r²SCAN relaxation of the glass in our DFT code, 6 runs (120 atoms): 134 to 721 s each on 16 vCPUs (AMD EPYC, Intel Xeon).", "levels of the glass in our DFT code, once with HSE06 and twice with dielectric-dependent PBE0, 6 runs (120 atoms): 161 to 387 s each on 16 vCPUs (AMD EPYC, Intel Xeon).", "melt and quench of the insulator on the channel with PET-MAD, 10 runs (265 atoms): 806 to 1,830 s each on 16 vCPUs (AMD EPYC, Intel Xeon).", "r²SCAN relaxation of the stack in our DFT code, 10 runs (265 atoms): 168 to 644 s each on 16 vCPUs (AMD EPYC, Intel Xeon)."]}